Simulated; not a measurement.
{"step": "cyclo[CCHCH2CHCHCH]* → cyclo[CCHCHCHCHCH]* + H*", "face": "Co(0001)", "about": "Part of a network of reactions for the thermal atomic layer deposition of Co on itself. The slab was cut from the crystal at rev-vdW-DF2's lattice (a = 2.478, c = 4.003 Å), and is 6.0 Å thick, with its lowest 50% of atoms held. It's a magnet in rev-vdW-DF2, with up to 1.7 μB on an atom, and the learned potentials that proposed its structures take no spin. In rev-vdW-DF2's tests of this slab with Cl, CO and an adatom, a finer k-mesh than the energies' moved an energy of adsorption by up to 0.02 eV (1.2%), a wider cell (where the site was the same) by 0.01 eV (0.7%), and more held layers by 0.02 eV (0.9%), where the percentages are of those energies' mean size. r²SCAN+rVV10 makes the clean slab a stronger magnet than rev-vdW-DF2 does (1.80 μB an atom against 1.67), and can stand apart on it: counted from CH₄ and H₂, it puts a C atom 0.67 eV higher, against at most 0.13 on the pure metals without spin.", "method": "Plane-wave PAW DFT in our DFT code. rev-vdW-DF2 made the structures and vibrations, from starts that learned potentials proposed, and r²SCAN+rVV10, optB88-vdW and RPBE are single points on those structures. optB88-vdW is close kin to rev-vdW-DF2, so their agreement shows little, and RPBE has no dispersion, so it binds large fragments too weakly. A star marks what is adsorbed. Each fragment is alone in its cell on a clean face, where a film that grows is crowded and rough. Energies are electronic, with no zero-point energy unless they say so. The slab is Co64, with its lowest 32 atoms held, in a cell of 0.85 nm² by 22.5 Å, with a dipole correction. Its k-mesh is 2×2 shifted for structures and 3×3 shifted for energies, which are extrapolated from a Gaussian smearing of 0.2 eV. Each energy had a search for lower electronic states. rev-vdW-DF2's also tested for a magnet, and the other methods have spin only where it found one. Wavenumbers are with the slab held still, so by the reduced mass the stretch of a bond to one of its atoms is too low, by up to about half where that atom is much the lighter. Reactants and products are each at their lowest found, and apart, from runs that aren't among those timed here. Atoms count as bonded within 1.22 times the sum of their covalent radii plus 0.1 Å, and hollows of different stacking aren't told apart.", "search": "The learned potential PET-MAD began 18 scans and 40 guesses with the bonds half made, and refined the lowest, which it also tried at 24 other places. Another learned potential climbed from 32 copies of the lowest tops. DFT tried 3 of the lowest paths, and a lower one may exist. Moves between sites and conformers are taken to be faster than the step. One calculator jumped between all these structures, which is the likely cause of any warning on its trajectory's energy.", "known_errors": ["Against 15 barriers of small molecules on Ru, Rh, Ir and NiAl, derived from measurements (three are those of functionals that match molecular beams, one of them RPBE), the mean absolute error was 0.41 eV (46% of the mean size) in rev-vdW-DF2, 0.50 (55%) in r²SCAN+rVV10, 0.35 (39%) in optB88-vdW and 0.16 (18%) in RPBE. On average rev-vdW-DF2 put the 7 from the gas 0.56 eV (77%) too low, the 5 splittings on the surface 0.29 eV (31%) too low and the 3 recombinations 0.28 eV (22%) too high. In rev-vdW-DF2, 29 differences between them of over 0.2 eV (0.87 on average) were 58% off, and 86% had the right sign. So rev-vdW-DF2 missed our pass mark (0.2 eV and 25%, with differences under 50% off and 85% right in sign). RPBE met it. Trends between faces are barely tested. No measured case had a halogen, a precursor or a large ligand, or was on Mo or a silicide.", "A random 162 steps were searched again on PET-MAD alone, about three times as hard and from another seed. In rev-vdW-DF2 its top was over 0.1 eV lower (about 14% of a typical barrier) in 24, and that much higher in 11. Only 10 of the lower ones were converged saddles that lead to the products, and those were at most 0.5 eV lower.", "As a test of the program alone, VASP made r²SCAN+rVV10 single points on the same structures for 1099 steps of smaller fragments without spin. Its barriers differed from our DFT code's by a mean 0.004 eV (0.6% of their mean size), and by at most 0.03."], "outcome": "The top is a saddle that was converged on DFT's forces, with a negative curvature along its mode. DFT relaxations from its two sides gave the structures before and after it. Those could stop at 0.05 eV/Å, so either may be a shelf and no true minimum.", "top_above_the_reactants_eV": {"rev-vdW-DF2": 0.62, "r²SCAN+rVV10": 0.58, "optB88-vdW": 0.76, "RPBE": 0.82, "range": "0.24 eV, 35% of their mean size (0.18 eV without RPBE)"}, "reaction_energy_eV": {"rev-vdW-DF2": -0.47, "r²SCAN+rVV10": -0.63, "optB88-vdW": -0.43, "RPBE": -0.34, "range": "0.29 eV, 62% of their mean size (0.20 eV without RPBE)", "signs": "agree"}, "rates": {"about": "By transition-state theory, at kT/h over the highest in free energy of the top and the two sides, with no tunnelling, diffusion or count of equivalent paths. Where two fragments meet, a constant is per site, and is to be multiplied by both coverages. The adsorbate's atoms vibrate harmonically on a rigid slab, with imaginary modes and those under 50 cm⁻¹ raised to that, which understates the entropy of what is loosely bound.", "°C": [200, 300, 400], "forward": {"rev-vdW-DF2_zero_point_change_to_the_top_eV": -0.17, "rev-vdW-DF2_prefactor_over_the_top_at_300_°C_per_s": "8.0e+12", "log10_rate_constant_per_s": {"rev-vdW-DF2": [8.0, 8.9, 9.5], "r²SCAN+rVV10": [8.4, 9.3, 9.9], "optB88-vdW": [6.5, 7.7, 8.5], "RPBE": [5.8, 7.1, 8.1], "range": [2.6, 2.2, 1.8], "range_without_RPBE": [1.9, 1.6, 1.4]}}, "backward": {"rev-vdW-DF2_zero_point_change_to_the_top_eV": -0.05, "rev-vdW-DF2_prefactor_over_the_top_at_300_°C_per_s": "4.5e+12", "log10_rate_constant_per_s": {"rev-vdW-DF2": [1.5, 3.5, 4.9], "r²SCAN+rVV10": [0.3, 2.5, 4.0], "optB88-vdW": [0.5, 2.7, 4.2], "RPBE": [0.8, 2.9, 4.4], "range": [1.2, 1.0, 0.9], "range_without_RPBE": [1.2, 1.0, 0.9]}}}, "in_rev-vdW-DF2": {"apart": {"cyclo[CCHCH2CHCHCH]*": "C to 3 Co; C to 1 Co (×4)", "cyclo[CCHCHCHCHCH]*": "C to 3 Co; C to 1 Co (×5)", "H*": "H to 3 Co"}, "along_the_path": {"before": {"eV_against_the_top_on_the_structures_mesh": -0.37, "parting_C8–H9_Å": 1.11, "bonded": "C to 3 Co; C to 2 Co (×2); C to 1 Co (×2)"}, "top": {"eV_against_the_top_on_the_structures_mesh": 0.0, "parting_C8–H9_Å": 1.41, "bonded": "C to 2 Co (×3); C to 1 Co (×3); H to 1 Co"}, "after": {"eV_against_the_top_on_the_structures_mesh": -0.72, "parting_C8–H9_Å": 2.44, "bonded": "C to 2 Co (×2); C to 1 Co (×4); H to 3 Co"}}, "at_the_top": {"bonds_to_the_slab_Å": {"C1–Co(s)": [1.97, 2.02], "C2–Co(s)": [2.06, 2.36], "C4–Co(s)": [2.34], "C6–Co(s)": [2.08], "C8–Co(s)": [2.12], "H9–Co(s)": [1.58], "C11–Co(s)": [2.14, 2.3]}, "own_bonds_Å": {"C1–C2": 1.46, "C2–C4": 1.46, "C4–C6": 1.44, "C6–C8": 1.49, "C1–C11": 1.46, "C8–C11": 1.49}, "bader_charge_e": -0.88, "bader_charges_e": {"C1": -0.32, "C2": -0.2, "C4": -0.15, "C6": -0.12, "C8": -0.08, "C11": -0.2}, "work_function_eV": {"clean": 5.21, "with_it": 4.13}, "d_band_centre_of_the_bonded_atoms_when_clean_eV": -1.39, "moment_of_the_cell_μB": {"clean": 106.89, "with_it": 104.55}, "largest_move_of_a_slab_atom_Å": 0.18, "wavenumbers_cm-1": "807i 110 125 147 236 298 350 402 505 531 541 592 671 739 754 796 821 827 898 928 932 1053 1094 1105 1163 1228 1268 1283 1332 1372 1751 2823 2907 2939 3008 3047", "structure_Å": "C1 0.00 0.00 1.52; C2 1.45 -0.05 1.70; H3 1.97 0.89 2.00; C4 2.14 -1.31 1.98; H5 3.16 -1.26 2.39; C6 1.41 -2.54 2.12; H7 1.90 -3.34 2.68; C8 -0.07 -2.50 2.19; H9 -0.58 -3.62 1.50; H10 -0.50 -2.95 3.10; C11 -0.74 -1.23 1.79; H12 -1.78 -1.13 2.17; Co(s) 0.80 -0.64 -0.17; Co(s) -0.50 1.43 0.18; Co(s) 2.04 1.47 0.00; Co(s) 3.26 -0.71 0.01; Co(s) 2.02 -2.82 0.15; Co(s) -0.52 -2.82 0.14; Co(s) -1.76 -0.70 -0.02"}}, "run_times": ["a search for a fragment's poses with the learned potential PET-MAD (76 atoms): 537 s on 16 vCPUs (AMD EPYC).", "a search for a step's saddles with the learned potential PET-MAD (76 atoms): 500 s on 16 vCPUs (Intel Xeon).", "rev-vdW-DF2 search for a saddle and its ends in our DFT code, with the learned potential PET-MAD choosing the steps, 2 runs (76 atoms): 736 to 1,692 s each on 16 vCPUs (AMD EPYC).", "rev-vdW-DF2 relaxation of a slab in our DFT code (64 atoms): 82 s on 16 vCPUs (Intel Xeon).", "rev-vdW-DF2 single point on a slab in our DFT code, with a search for lower electronic states, 3 runs (64 to 76 atoms): 138 to 294 s each on 16 vCPUs (AMD EPYC, Intel Xeon).", "r²SCAN+rVV10 single point on a slab in our DFT code, with a search for lower electronic states, 2 runs (64 to 76 atoms): 241 to 280 s each on 16 vCPUs (AMD EPYC).", "optB88-vdW single point on a slab in our DFT code, with a search for lower electronic states, 2 runs (64 to 76 atoms): 277 to 383 s each on 16 vCPUs (Intel Xeon).", "RPBE single point on a slab in our DFT code, with a search for lower electronic states, 2 runs (64 to 76 atoms): 124 to 223 s each on 16 vCPUs (AMD EPYC).", "searches for saddles and their ends with a learned potential, and not DFT (76 atoms): 18 s on one shared H100.", "rev-vdW-DF2 force constants of an adsorbate by finite differences in our DFT code, 2 runs (76 atoms): 820 to 1,303 s each on 16 vCPUs (Intel Xeon)."]}